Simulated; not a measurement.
{"formula": "Pb3Te2At2", "space_group": "C2/m", "property": "band gap", "method": {"name": "HSE06, without phonons or spin–orbit coupling, but for the values that name the coupling", "program": "dft", "known_error": "In our tests on ten halides of Tl or Pb, HSE06 without spin–orbit coupling missed the measured gap by 0.3 eV on average, either way."}, "notes": ["HSE06's band edges were sought on its k-mesh, at points where the ground state's bands lie at or near their edges, and where its own levels pointed to a narrower gap. So a place that symmetry doesn't fix is usually taken from those bands, and is only rough.", "The change that spin–orbit coupling makes to the gap is from HSE06 made self-consistent with it.", "In our tests on five halides of Tl or Pb, HSE06's gap with the coupling was 0.4 to 1.0 eV narrower than the measured one.", "Coordinates of k are in the reciprocal axes of the conventional cell.", "The remaining notes are on the crystal's structure and ground state.", "Nearly all the compounds of At from which the hull is built are copies of like elements' compounds, so a missing competing phase is likelier than usual.", "Spin–orbit coupling, left out unless a result names it, is strong in At. In our r²SCAN tests it raised four astatides' formation energies by 0.2 eV per At atom, lowered KAtF₄'s by as much, and narrowed the astatides' gaps by up to 0.9 eV.", "The ground state's two gaps alone don't show whether spin–orbit coupling has inverted the bands."], "caution": "Some of these results are doubtful; see the notes after them.", "structure": {"cell": {"a": 15.177, "b": 4.581, "c": 8.041, "beta": 98.43}, "sites": [["Pb", "2a", 0, 0, 0], ["Pb", "4i", 0.2559, 0, 0.776], ["Te", "4i", 0.3737, 0, 0.1233], ["At", "4i", 0.1141, 0, 0.3825]], "relaxed_in": "r²SCAN+rVV10", "starting_structure": "a guess, made by putting other elements into another crystal's structure, with its cell estimated from like compounds, by learned potentials and a fit to DFT's volumes"}, "values": {"band_gap_eV": 1.5, "gap_type": "indirect", "valence_top_at": "zone-boundary point k = (1, 0, −0.5)", "conduction_bottom_at": "near k = (0.85, 0, 0.17)", "least_direct_gap_eV": 1.54, "least_direct_gap_at": "near k = (0.85, 0, 0.17)", "band_gap_with_spin_orbit_eV": 0.6, "least_direct_gap_with_spin_orbit_eV": 0.66}, "ground_state": {"method": "r²SCAN+rVV10", "program": "dft", "energy_above_hull_meV_per_atom": 28, "band_gap_eV": 1.31, "band_gap_with_spin_orbit_eV": 0.46, "magnetic_order": "none"}, "notes_on_the_results": {"notes": ["At their nearest, the two edges' k-points lie 0.27 Å⁻¹ apart.", "In so narrow a gap the coupling may have inverted the bands, which this calculation doesn't check."]}, "run_times": {"this_property": ["HSE06 single point with band energies, 3 runs (7 atoms): from 32 s (16 k-points, bands at 6 k-points) to 55 s (72 k-points, bands at 5 k-points) on 16 vCPUs (Intel Xeon), summing to 2.1 min.", "HSE06+SOC single point with band energies (7 atoms, 36 k-points, bands at 3 k-points): 6.8 min on 32 vCPUs (Intel Xeon).", "Together these used 4.2 vCPU-hours."]}}